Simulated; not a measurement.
{"material": "amorphous SiO₂/largely crystalline HfO₂ with an oxide layer of 75% Pr and 25% P", "family": "dipole layers between amorphous silica and largely crystalline hafnia", "design": {"dopant": "Pr", "codopant": "P", "share": 25}, "added_cations_1e14_per_cm2": {"P": 1.81, "Pr": 5.44}, "method": "Learned potentials made this structure. NEP89 quenched the two films, and PET-MAD relaxed them, and then, with every mass set to 25 u, melted the middle of the stack at 5000 K, held it at 3200 K for 4.5 ps, cooled it to 1400 K in 9 ps and then to 100 K, and relaxed it. r²SCAN in our DFT code at 500 eV (PAW, Γ point, dipole correction) then relaxed it for up to 12 steps, towards 0.12 eV/Å. Atoms tagged 0 stayed where the potentials put them, and those tagged 2 moved as one body. The undoped stacks' and crystalline oxides' values were calculated beforehand in our DFT code, with the same PAW files. A threshold shift is the vacuum step of a blank, which is the same stack with a layer of HfO₂, less this stack's. The learned potential is poor for open 4f shells, so it melted La in place of Pr, and only the DFT relaxation tells the two apart. There Pr is trivalent, with its 4f electrons held in the core, so their levels are left out of the gap. In trials with P alone, no chain of bonds joined the silica to the hafnia in 3 of 16 cells. The shift of such a cell is that of two separate faces with the oxide between them, and not of a bonded gate stack.", "check_against_measurements": "This method missed its check: for six elements, differences between mean shifts were 0.32 V off, where 0.25 was allowed and predicting no change gives 0.44. That supports a large change's direction, and not its size. The other quantities are unchecked. No measured shift was compared for P. No measured shift was compared for Pr.", "limits": "There is no silicon channel, gate metal or fixed charge, and the layer was put at the interface by hand. The potentials have no explicit long-range electrostatics. PET-MAD's energies favour large dipoles more than r²SCAN's do, so it probably exaggerates differences between layers. The slab's free faces can set its gap. The melt's height is fixed by an assumed volume for each oxide, which the added thickness mostly repeats.", "note": "This is one small glass. Its step scatters from glass to glass by 0.6 to 1.2 V, depending on the layer, so only the mean of many is a prediction. A state's shares are as our DFT code divides it among the atoms, and another division would give other shares.", "caution": "Some of these results are doubtful; see the notes after them.", "zero_of_the_shifts": "The blank only adds HfO₂ to HfO₂, which should shift nothing, yet its vacuum step lies 0.26 ± 0.05 V from that of the stack with no layer, for an unknown cause. So the zero of these shifts is unsure by about that much, and those from the blank were mostly more negative than the measured ones.", "threshold_shift_of_all_cells_V": {"mean": -0.484, "standard_error": 0.085, "cells": 127, "mean_from_the_stack_with_no_layer": -0.223}, "r2SCAN": {"vacuum_step_hafnia_less_silica_eV": -1.059, "slab_gap_eV": 4.183, "highest_filled_state_shares": {"Si": 0.02, "O": 0.95, "Hf": 0.02, "Pr": 0.01, "P": 0.0}, "lowest_empty_state_shares": {"Si": 0.0, "O": 0.46, "Hf": 0.54, "Pr": 0.0, "P": 0.0}, "threshold_shift_V": -0.481, "largest_force_left_eV_per_angstrom": 0.837, "dopants": {"P": {"effective_coordination_number": 3.96, "oxygen_bond_angstrom": 1.533, "share_of_its_oxygens_on_Si": 0.12, "share_of_its_oxygens_on_Hf": 0.38}, "Pr": {"effective_coordination_number": 5.16, "oxygen_bond_angstrom": 2.396, "share_of_its_oxygens_on_Si": 0.52, "share_of_its_oxygens_on_Hf": 0.45}}, "Si_O_Si_bridges": 41, "oxygens_on_one_Si": 14, "O_O_bonds": 0}, "structure_from_the_learned_potentials": {"cell_angstrom": [10.5, 10.5, 30.0], "elements": "Si O Si O O O O Si Si Si O Si Si O O O O O Si O O O Si Si O O Si O O Si Si O Si O O O O O Si O O Si O O O O O Si Si O O O O Si Si O O O O O O Si Si O O O O Si O Si O O O Hf Hf O Hf Hf O Hf Hf O O O O O O O O O Hf Hf Hf O O O O O O O Hf Hf Hf Hf O O O O Hf O O O Hf O O Hf O O O O O Hf O O O O O Hf O O O O Hf O Hf Hf Hf Hf O O O O O Hf O Pr P O O Pr Pr O Pr O O O O P O Pr O O O O O Pr", "tags": "1111100100001101100111010101011000010011100001010010110000011100101110112221112112112111112221111212111212121111121222121121221211121111121112211111111111111111111111", "positions_angstrom": [[6.52, 6.787, 9.866], [6.518, 10.283, 14.991], [1.819, 4.475, 10.889], [3.298, 8.904, 13.065], [7.226, 0.329, 9.972], [4.228, 0.771, 6.158], [3.615, 0.023, 8.513], [10.01, 6.155, 10.233], [8.544, 1.323, 6.274], [1.654, 8.799, 6.778], [7.317, 7.693, 6.256], [6.32, 3.353, 6.31], [7.772, 4.345, 11.141], [7.106, 3.162, 10.239], [10.498, 6.438, 8.7], [6.763, 5.707, 11.06], [9.075, 4.819, 10.287], [3.289, 8.769, 6.609], [4.272, 9.977, 7.128], [6.765, 8.254, 10.482], [1.019, 9.714, 12.066], [8.653, 8.716, 14.486], [1.027, 1.058, 5.99], [5.775, 2.947, 9.362], [3.034, 5.487, 8.175], [4.727, 1.994, 10.178], [7.544, 6.204, 6.898], [9.394, 7.362, 11.062], [8.376, 9.32, 8.139], [4.607, 1.164, 11.607], [3.314, 2.561, 16.494], [3.107, 3.1, 7.284], [0.102, 6.146, 7.12], [7.594, 2.522, 5.726], [7.888, 10.376, 5.858], [10.304, 1.508, 12.169], [9.104, 5.886, 6.591], [1.35, 9.315, 8.32], [2.357, 10.176, 13.004], [9.744, 10.452, 10.075], [0.838, 5.773, 11.125], [2.081, 4.222, 7.82], [1.308, 1.248, 7.595], [0.946, 4.78, 6.812], [2.177, 1.953, 5.211], [3.133, 0.921, 12.269], [8.712, 1.345, 7.919], [6.678, 9.766, 11.055], [7.343, 9.203, 6.858], [6.665, 4.953, 6.318], [5.549, 1.848, 12.69], [1.139, 9.95, 5.731], [5.114, 10.112, 11.268], [4.035, 5.521, 9.411], [8.544, 0.18, 9.043], [5.803, 9.532, 7.25], [6.145, 2.661, 7.789], [0.892, 7.412, 6.47], [7.179, 6.339, 8.477], [7.991, 3.862, 12.643], [1.564, 3.857, 9.36], [0.362, 0.452, 11.134], [2.012, 0.276, 8.707], [4.918, 3.121, 5.473], [3.27, 5.302, 10.815], [10.025, 1.533, 5.629], [1.62, 0.827, 10.146], [7.151, 9.133, 13.987], [5.124, 4.402, 9.195], [3.613, 2.255, 5.984], [4.873, 6.9, 9.665], [7.407, 9.821, 12.498], [2.1, 9.785, 22.94], [9.106, 8.114, 24.07], [0.367, 5.677, 22.462], [0.44, 6.368, 20.496], [9.113, 2.751, 21.827], [8.919, 2.337, 17.29], [9.115, 4.688, 22.967], [2.275, 7.43, 16.277], [5.623, 7.364, 20.113], [7.356, 6.869, 24.198], [9.212, 4.746, 18.794], [7.352, 1.241, 21.664], [5.604, 1.722, 23.644], [3.725, 2.986, 17.975], [0.795, 9.088, 20.287], [4.098, 8.645, 19.88], [1.74, 0.229, 14.397], [5.805, 2.443, 19.859], [3.847, 0.386, 23.477], [7.348, 0.386, 23.488], [5.603, 8.122, 24.063], [2.473, 0.216, 18.499], [3.836, 3.726, 21.465], [0.844, 8.935, 16.573], [1.952, 2.074, 20.03], [3.858, 9.308, 24.78], [7.036, 8.963, 20.23], [9.106, 1.718, 23.66], [0.631, 0.489, 19.628], [1.975, 0.082, 16.524], [3.868, 1.554, 19.395], [3.867, 5.681, 22.46], [3.874, 6.24, 20.559], [2.105, 1.722, 23.642], [6.018, 5.87, 18.644], [2.095, 7.215, 22.263], [7.319, 4.293, 19.254], [3.98, 1.228, 21.566], [7.592, 0.72, 17.626], [5.281, 0.237, 18.641], [2.071, 2.833, 21.911], [5.617, 4.694, 22.957], [8.565, 2.346, 19.575], [0.346, 0.384, 23.487], [5.597, 7.214, 22.258], [3.856, 6.867, 24.201], [7.32, 3.612, 17.353], [0.352, 9.304, 24.788], [10.456, 0.82, 17.719], [7.169, 0.652, 19.622], [7.346, 9.307, 24.789], [1.947, 7.038, 18.384], [2.116, 4.692, 22.959], [0.357, 6.863, 24.207], [7.359, 3.828, 21.373], [7.371, 5.678, 22.46], [0.32, 3.766, 21.461], [6.196, 7.824, 13.913], [9.946, 3.772, 16.112], [5.605, 9.787, 22.928], [5.364, 10.031, 16.739], [9.1, 10.274, 19.816], [10.495, 6.191, 18.578], [8.979, 8.368, 20.445], [5.578, 2.808, 21.924], [2.102, 8.117, 24.068], [4.019, 6.102, 15.949], [9.261, 7.714, 18.574], [0.173, 1.202, 21.62], [9.109, 7.211, 22.262], [9.1, 9.781, 22.943], [2.387, 7.756, 20.211], [4.131, 1.188, 16.128], [8.968, 9.515, 16.718], [4.253, 4.958, 14.915], [1.763, 3.514, 12.125], [7.494, 6.284, 20.554], [6.61, 6.295, 16.47], [10.383, 7.578, 13.141], [6.588, 8.505, 17.094], [4.517, 7.274, 12.402], [0.78, 5.781, 16.593], [8.935, 6.13, 15.976], [3.382, 3.733, 15.325], [5.721, 4.53, 15.01], [10.126, 5.224, 15.665], [8.864, 1.542, 15.45], [7.036, 2.433, 14.192], [1.666, 7.343, 14.48], [3.852, 5.382, 13.538], [10.491, 5.196, 14.192], [1.774, 2.126, 16.254], [3.559, 9.084, 16.41], [0.678, 2.647, 13.906]]}, "structure_after_r2SCAN": {"cell_angstrom": [10.5, 10.5, 30.0], "elements": "Si O Si O O O O Si Si Si O Si Si O O O O O Si O O O Si Si O O Si O O Si Si O Si O O O O O Si O O Si O O O O O Si Si O O O O Si Si O O O O O O Si Si O O O O Si O Si O O O Hf Hf O Hf Hf O Hf Hf O O O O O O O O O Hf Hf Hf O O O O O O O Hf Hf Hf Hf O O O O Hf O O O Hf O O Hf O O O O O Hf O O O O O Hf O O O O Hf O Hf Hf Hf Hf O O O O O Hf O Pr P O O Pr Pr O Pr O O O O P O Pr O O O O O Pr", "tags": "1111100100001101100111010101011000010011100001010010110000011100101110112221112112112111112221111212111212121111121222121121221211121111121112211111111111111111111111", "positions_angstrom": [[6.523, 6.802, 9.87], [6.671, 10.108, 15.049], [1.796, 4.543, 10.842], [3.505, 9.259, 13.264], [7.248, 0.374, 9.98], [4.228, 0.771, 6.158], [3.615, 0.023, 8.513], [10.012, 6.196, 10.22], [8.544, 1.323, 6.274], [1.654, 8.799, 6.778], [7.317, 7.693, 6.256], [6.32, 3.353, 6.31], [7.796, 4.382, 11.155], [7.156, 3.22, 10.212], [10.498, 6.438, 8.7], [6.821, 5.742, 11.058], [9.135, 4.838, 10.345], [3.289, 8.769, 6.609], [4.272, 9.977, 7.128], [6.813, 8.291, 10.373], [1.182, 9.743, 11.971], [8.607, 8.49, 14.284], [1.027, 1.058, 5.99], [5.82, 3.007, 9.348], [3.034, 5.487, 8.175], [4.772, 2.052, 10.127], [7.544, 6.204, 6.898], [9.401, 7.442, 10.992], [8.376, 9.32, 8.139], [4.672, 1.185, 11.518], [3.402, 2.564, 16.141], [3.107, 3.1, 7.284], [0.102, 6.146, 7.12], [7.594, 2.522, 5.726], [7.888, 10.376, 5.858], [10.235, 1.434, 12.112], [9.104, 5.886, 6.591], [1.35, 9.315, 8.32], [2.476, 10.357, 12.904], [9.774, 10.388, 10.03], [0.874, 5.891, 11.081], [2.081, 4.222, 7.82], [1.308, 1.248, 7.595], [0.946, 4.78, 6.812], [2.177, 1.953, 5.211], [3.166, 1.08, 12.096], [8.712, 1.345, 7.919], [6.629, 9.763, 10.979], [7.343, 9.203, 6.858], [6.665, 4.953, 6.318], [5.669, 1.728, 12.623], [1.139, 9.95, 5.731], [5.058, 10.108, 11.11], [4.049, 5.551, 9.4], [8.544, 0.18, 9.043], [5.803, 9.532, 7.25], [6.145, 2.661, 7.789], [0.892, 7.412, 6.47], [7.179, 6.339, 8.477], [7.998, 3.866, 12.652], [1.531, 3.885, 9.341], [0.373, 0.451, 11.072], [2.012, 0.276, 8.707], [4.918, 3.121, 5.473], [3.25, 5.343, 10.779], [10.025, 1.533, 5.629], [1.602, 0.896, 10.102], [7.105, 9.008, 13.878], [5.163, 4.462, 9.178], [3.613, 2.255, 5.984], [4.867, 6.93, 9.704], [7.298, 9.784, 12.456], [2.477, 10.015, 22.466], [9.483, 8.343, 23.596], [0.744, 5.907, 21.988], [0.784, 6.537, 20.019], [9.495, 2.975, 21.348], [9.305, 2.322, 16.954], [9.493, 4.917, 22.494], [2.44, 7.4, 15.727], [5.99, 7.552, 19.406], [7.734, 7.098, 23.724], [9.525, 4.823, 18.386], [7.698, 1.506, 21.223], [5.981, 1.951, 23.17], [4.018, 3.132, 17.496], [1.247, 9.248, 19.873], [4.391, 8.752, 19.104], [1.724, 0.499, 14.181], [6.184, 2.665, 19.396], [4.224, 0.616, 23.003], [7.725, 0.615, 23.015], [5.981, 8.352, 23.59], [2.792, 0.358, 18.122], [4.21, 3.94, 20.979], [0.969, 8.841, 15.784], [2.289, 2.258, 19.596], [4.236, 9.538, 24.306], [7.307, 9.204, 19.808], [9.484, 1.947, 23.186], [0.972, 0.593, 19.277], [2.072, 0.091, 16.204], [4.187, 1.774, 18.976], [4.244, 5.91, 21.986], [4.278, 6.453, 20.072], [2.483, 1.951, 23.168], [6.35, 5.795, 18.204], [2.472, 7.444, 21.79], [7.608, 4.295, 18.732], [4.367, 1.449, 21.104], [8.003, 0.765, 17.33], [5.602, 0.456, 18.299], [2.439, 3.063, 21.453], [5.994, 4.924, 22.483], [9.026, 2.428, 19.163], [0.723, 0.613, 23.013], [5.974, 7.444, 21.784], [4.233, 7.096, 23.727], [7.668, 3.477, 16.917], [0.729, 9.533, 24.315], [10.768, 0.592, 17.322], [7.519, 0.762, 19.268], [7.723, 9.536, 24.315], [2.193, 7.096, 17.85], [2.493, 4.921, 22.485], [0.734, 7.092, 23.733], [7.741, 4.072, 20.876], [7.749, 5.908, 21.986], [0.698, 3.986, 21.004], [6.076, 7.757, 13.889], [10.061, 3.867, 15.66], [5.983, 10.016, 22.454], [5.331, 9.909, 16.642], [9.446, 10.407, 19.534], [10.736, 6.314, 18.134], [9.21, 8.492, 20.024], [5.959, 3.044, 21.468], [2.48, 8.347, 23.595], [4.166, 6.018, 15.486], [9.599, 7.918, 18.142], [0.548, 1.427, 21.179], [9.486, 7.44, 21.788], [9.477, 10.011, 22.469], [2.738, 7.849, 19.654], [4.115, 1.109, 15.829], [9.143, 9.518, 16.347], [4.472, 4.776, 14.578], [1.723, 3.581, 12.058], [7.861, 6.645, 20.088], [6.685, 6.345, 15.983], [10.52, 7.72, 12.922], [6.43, 8.332, 17.263], [4.166, 7.328, 12.412], [0.911, 5.863, 16.102], [9.018, 6.185, 15.916], [3.431, 3.65, 14.878], [5.858, 4.246, 15.01], [10.142, 5.353, 15.324], [9.213, 1.47, 15.129], [7.177, 2.317, 14.125], [2.17, 7.1, 13.788], [4.452, 5.139, 13.124], [10.316, 5.478, 13.843], [1.828, 2.213, 16.109], [3.606, 9.0, 16.151], [0.658, 2.646, 13.782]]}, "notes_on_the_results": {"known_limit": "Where our DFT code holds a lanthanide's 4f shell in the core, it uses pslibrary's PAW files with an added f projector. That projector was set by agreement with VASP, so a repeat in VASP isn't wholly independent. "}, "run_times": ["melt and quench of 2 cells with the learned potential PET-MAD, 64 runs (166 atoms): 2,110 to 5,185 s each on 4 vCPUs (AMD EPYC, Intel Xeon).", "r²SCAN relaxation in our DFT code, 127 runs (166 atoms): 153 to 1,042 s each on 16 vCPUs (AMD EPYC, Intel Xeon).", "HSE06 single point in our DFT code, 4 runs (166 atoms): 473 to 722 s each on 16 vCPUs (AMD EPYC)."]}